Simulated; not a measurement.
{"formula": "HfZr2C2", "space_group": "C2/c", "property": "optical response and colour of a metal", "method": {"name": "r²SCAN", "program": "dft", "known_error": "In our tests on 21 metals, its reflectance near 633 nm missed the measured one by 4 percentage points in the median, but by 19 to 28 in copper, TiN and AuAl₂, and in an earlier test by 38 in VN."}, "notes": ["The spectrum is that of independent particles, without local fields or spin–orbit coupling. The free electrons' damping isn't calculated, but taken as 0.1 eV. The transitions between bands are smeared by 0.1 eV, and their lifetimes, which would smooth peaks and dips, are left out.", "A reflectance is a flat surface's at normal incidence, and the colour is that of its mirror reflection in daylight. They and ε are means over polarisations. The film is free-standing and has that mean ε, and the sunlight is AM1.5G. The sphere is far smaller than the wavelength, and a value for a range is a mean over photon energy.", "The lowest plasmon is taken as the first energy at which ε₁ rises through zero with an ε₂ under 2, or under 5 if that zero is sharp. The strongest peak of energy loss can lie far higher. Over 8 eV ε₁ often grazes zero, so the plasmon can be many eV wide, and another zero could have counted. Its energy hasn't been tested against measurement."], "values": {"unscreened_plasma_energy_of_free_electrons_eV": 3.78, "least_unscreened_plasma_energy_over_polarisations_eV": 2.84, "polarisation_of_plasmon_and_onset": "in the direction in which the crystal conducts best", "lowest_plasmon_eV": 17.01, "interband_onset_eV": null, "reflectance_percent": {"450 nm": 37, "550 nm": 45, "633 nm": 47, "650 nm": 46}, "permittivity_at_633_nm": {"ε1": 3.5, "ε2": 17}, "interband_ε2": {"0.5 eV": 22, "0.75 eV": 16, "1 eV": 15, "1.25 eV": 15, "1.5 eV": 14, "2 eV": 16, "3 eV": 11, "5 eV": 9.0}, "colour_CIELAB": {"L*": 72, "a*": 2, "b*": 9, "C*": 9}, "sunlight_absorbed_by_an_opaque_piece_percent": 52, "daylight_through_a_10_nm_film_percent": 33, "width_of_hyperbolic_range_eV": 0.0, "absorption_of_a_small_sphere_in_water_um2_per_um3": {"400 to 700 nm": 16, "700 to 1350 nm": 7.4}, "mean_interband_ε2_from_800_to_2500_nm": 16}, "structure": {"cell": {"a": 5.723, "b": 9.979, "c": 5.721, "beta": 108.71}, "sites": [["Hf", "4e", 0, 0.0691, 0.25], ["Zr", "4e", 0, 0.4277, 0.25], ["Zr", "4e", 0, 0.749, 0.25], ["C", "8f", 0.2466, 0.0816, 0.0006]], "relaxed_in": "r²SCAN", "starting_structure": "a calculated one from the Alexandria database"}, "ground_state": {"method": "r²SCAN", "program": "dft", "energy_above_hull_meV_per_atom": 54, "magnetic_order": "none"}, "notes_on_the_results": {"notes": ["The DFT code found the electrons' ground state again for the spectrum, with its own PAW datasets, at the structure that an earlier build had relaxed. The spectrum's ε₁ includes, at each photon energy, the part from the empty bands above those that are summed, and from the atoms' cores where their datasets allow that.", "The free electrons' plasma energy is 3.78 eV (4.3 along b, 4.1 at 53° from a and 2.8 at 34° from c). The plasmon is given for light polarised in the direction in which the crystal conducts best. That polarisation's ε₁ first rises through zero at 1.67 eV, but with an ε₂ of 13 that is too damped to count as a plasmon. The lowest zero that is sharp, or has little loss, is the plasmon at 17.01 eV.", "For light polarised in the direction in which the crystal conducts best, the ε₂ of the transitions between bands is already over 1 at 0.3 eV, the lowest energy that is looked at, so no onset is given. A clear window, in which it stays under 1 just above the plasmon, is looked for only where the plasmon lies under 5 eV.", "At 633 nm, by axis, ε is 2.2 + 12i along b, 2.4 + 26i at 35° from c and 5.7 + 13i at 54° from a. Depending on the polarisation, the reflectance runs from 42 to 57%, a contrast of 15 points.", "The absorption of a small sphere of it in water has no strong, clear peak between 0.5 and 5 eV, but rises to 46 μm² per μm³ by 5 eV. The sphere's plasmon needs ε₁ near −3.5 and a small ε₂.", "From 0.64 eV to 1.67 eV, ε₁ is negative for one polarisation and positive for another, and that is the widest of several such stretches. But to count as hyperbolic it has to be larger in size than ε₂ in both, and no such range is 0.05 eV wide. Within that stretch it comes nearest at 0.88 eV, where ε is −15 + 22i along b and 9.0 + 13i at 36° from a.", "ε₁ only grazes zero at the plasmon of 17.01 eV, so a small change in ε₁ would remove that crossing. At energies just above the plasmon it stays under 0.04, and it turns negative again at 17.51 eV. Its widest positive stretch after that is from 18.71 eV to the spectrum's end, at 24.00 eV."]}, "run_times": {"this_property": ["r²SCAN single point with independent-particle optics (10 atoms, 448 k-points, 79 empty bands, k·p interpolation between the k-points): 43 s on 16 vCPUs (Intel Xeon)."]}}